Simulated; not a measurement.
{"material": "monolayer PtSe₂ on TaS₂", "family": "contacts to monolayer semiconductors", "design": {"channel": "PtSe2", "contact": "TaS2", "face": null}, "system": "monolayer PtSe₂ on TaS₂", "channel": "PtSe₂", "contact": "TaS₂", "contact_structure": "2H", "contact_face": "(0001)", "method": "One unstrained sheet on a slab of the contact, relaxed in r²SCAN+rVV10 by our DFT code, with 0.1 eV of Gaussian smearing, from a structure that the learned potential PET-MAD had chosen and relaxed. The free sheet's HSE06 band edges, with spin–orbit shifts from r²SCAN in VASP, are placed by the electrostatic potential at the sheet's innermost atoms. The values are the cells' weighted mean.", "check_against_measurements": {"summary": "Against published spectra of 18 monolayers on clean conductors (such as those of Bruix et al.), hole barriers were 0.20 eV off (root mean square, and 0.64 at worst), and the change from one channel to another 0.13 eV off, while three monolayer transistors' electron barriers (Xing et al. and Liu et al.) were 0.16 to 0.63 eV under the calculated ones. The change from one contact to another is much less sure: in those spectra it was 0.23 eV off, no better than predicting no change (0.20), and in devices, mostly of thicker flakes that were calculated as one sheet, it was 0.34 eV off against 0.42, a gain that rests on one laboratory's series, with only 5 of 14 large calculated changes measured at half their size or more. One more measured contact gave no result, as its relaxation didn't settle. A later comparison, with one spectrum each of MoSSe, WSSe, PtTe₂, phosphorene, arsenene and PbI₂ (such as that of Sakano et al.), was worse: their hole barriers were 0.38 eV off (0.73 for phosphorene), and a change of channel 0.41 eV, against 0.73 for predicting none. Beyond those, only the dichalcogenides of Mo and W, PtSe₂, InSe and GaSe were compared. The other properties, the metallic compounds and most of the other contacts weren't.", "properties": {"electron barrier": {"bar": "missed, with an error of 0.23 eV in a change of contact in spectra, against 0.20 for predicting no change, though it met the bar in devices and, over all the spectra, for a change of channel", "least_change_taken_as_resolved": "0.45 eV"}, "hole barrier": {"bar": "missed, with an error of 0.23 eV in a change of contact in spectra, against 0.20 for predicting no change, though it met the bar in devices and, over all the spectra, for a change of channel", "least_change_taken_as_resolved": "0.45 eV"}}, "failed": {"a barrier's change between two contacts, against spectra": "an error in a change of 0.23 eV, against a bar of 0.40 and 0.20 for predicting no change, though it beat that against devices"}}, "limits": "This is an ideal, clean and static contact to an undoped sheet, unlike a metal that is evaporated straight onto one. The free sheet's edges are moved rigidly, which leaves out the contact's screening of the gap and the mixing of their states. Barriers read from transistors can be far lower. Only pure Fe, Co and Ni have spin, and no charge density wave is looked for. The sheet can shift one thin slab's work function by up to about 0.3 eV.", "definitions": "The electron barrier is the sheet's conduction edge less the Fermi level, and the hole barrier the Fermi level less its valence edge. The spacing is between the two facing planes of atoms. The work of separation parts the two without letting either relax.", "free_sheet": {"structure": "1T", "lattice_A": [3.684, 3.684], "ionisation_energy_eV": 5.874, "electron_affinity_eV": 4.133}, "values": {"electron_barrier_eV": 1.589, "hole_barrier_eV": 0.152, "work_function_of_slab_underside_eV": 6.136, "vacuum_level_change_on_adding_sheet_eV": -0.415, "rigid_work_of_separation_J_per_m2": 0.301, "spacing_between_outer_planes_A": 3.253}, "cells": [{"contact_thickness": "2 layers", "contact_strains": [-0.0006, -0.0006], "area_A2": 152.83, "weight": 1, "values": {"electron_barrier_eV": 1.589, "hole_barrier_eV": 0.152, "work_function_of_slab_underside_eV": 6.136, "vacuum_level_change_on_adding_sheet_eV": -0.415, "rigid_work_of_separation_J_per_m2": 0.301, "spacing_between_outer_planes_A": 3.253}, "largest_force_eV_per_A": 0.032, "structure_from_learned_potential": {"cell_A": [[-3.684, 12.763, 0.0], [-9.211, -9.572, 0.0], [0.0, 0.0, 29.224]], "symbols": ["Pt", "Se", "Se", "Pt", "Se", "Se", "Pt", "Se", "Se", "Pt", "Se", "Se", "Pt", "Se", "Se", "Pt", "Se", "Se", "Pt", "Se", "Se", "Pt", "Se", "Se", "Pt", "Se", "Se", "Pt", "Se", "Se", "Pt", "Se", "Se", "Pt", "Se", "Se", "Pt", "Se", "Se", "S", "S", "S", "S", "S", "S", "S", "S", "S", "S", "S", "S", "S", "S", "S", "S", "Ta", "Ta", "Ta", "Ta", "Ta", "Ta", "Ta", "Ta", "Ta", "Ta", "Ta", "Ta", "Ta", "Ta", "Ta", "Ta", "S", "S", "S", "S", "S", "S", "S", "S", "S", "S", "S", "S", "S", "S", "S", "S", "S", "S", "S", "S", "S", "S", "S", "S", "S", "S", "S", "S", "S", "S", "S", "S", "Ta", "Ta", "Ta", "Ta", "Ta", "Ta", "Ta", "Ta", "Ta", "Ta", "Ta", "Ta", "Ta", "Ta", "Ta", "Ta", "S", "S", "S", "S", "S", "S", "S", "S", "S", "S", "S", "S", "S", "S", "S", "S"], "positions_A": [[-12.426, -6.623, 20.864], [-12.426, -4.5, 22.2], [-10.593, -5.538, 19.545], [-14.261, -3.44, 20.855], [-14.255, -1.319, 22.194], [-12.414, -2.368, 19.545], [-16.085, -0.254, 20.845], [-16.09, 1.872, 22.184], [-14.227, 0.818, 19.544], [-10.579, -3.429, 20.879], [-10.574, -1.311, 22.224], [-8.74, -2.373, 19.544], [-12.407, -0.248, 20.88], [-12.411, 1.887, 22.201], [-10.571, 0.809, 19.545], [-14.248, 2.949, 20.863], [-14.256, 5.085, 22.184], [-12.414, 4.027, 19.535], [-8.737, -0.256, 20.88], [-8.743, 1.88, 22.195], [-6.904, 0.788, 19.545], [-10.575, 2.945, 20.855], [-10.574, 5.086, 22.164], [-8.746, 3.994, 19.512], [-12.417, 6.151, 20.844], [-12.411, 8.27, 22.192], [-10.577, 7.217, 19.51], [-5.047, -0.259, 20.863], [-5.06, 1.875, 22.185], [-3.205, 0.816, 19.558], [-6.904, 2.933, 20.848], [-6.905, 5.065, 22.165], [-5.068, 3.999, 19.538], [-8.732, 6.134, 20.818], [-8.721, 8.253, 22.164], [-6.874, 7.191, 19.511], [-10.571, 9.325, 20.853], [-10.57, 11.445, 22.2], [-8.715, 10.377, 19.535], [-2.787, 9.605, 16.394], [-5.073, 7.213, 16.4], [-1.842, 6.4, 16.391], [-7.361, 4.821, 16.41], [-4.126, 4.008, 16.346], [-0.929, 3.193, 16.347], [-9.68, 2.425, 16.399], [-6.432, 1.647, 16.349], [-3.235, 0.833, 16.299], [-0.037, 0.018, 16.35], [-8.752, -0.752, 16.392], [-5.539, -1.531, 16.351], [-2.341, -2.346, 16.353], [-7.84, -3.957, 16.399], [-4.625, -4.74, 16.413], [-6.927, -7.162, 16.41], [-3.231, 7.737, 14.842], [-5.533, 5.353, 14.836], [-2.296, 4.552, 14.805], [-7.843, 2.967, 14.835], [-4.616, 2.169, 14.769], [-1.385, 1.353, 14.771], [-10.147, 0.562, 14.842], [-6.928, -0.223, 14.808], [-3.705, -1.037, 14.774], [-4.162, 10.918, 14.812], [-9.217, -2.626, 14.84], [-6.002, -3.425, 14.837], [-6.466, 8.531, 14.839], [-8.29, -5.823, 14.834], [-8.761, 6.146, 14.864], [-11.063, 3.747, 14.837], [-2.77, 9.591, 13.279], [-5.076, 7.211, 13.286], [-1.845, 6.425, 13.276], [-7.386, 4.829, 13.293], [-4.153, 4.044, 13.248], [-0.913, 3.231, 13.247], [-9.686, 2.422, 13.286], [-6.481, 1.639, 13.249], [-3.238, 0.828, 13.214], [0.005, 0.014, 13.252], [-8.777, -0.766, 13.278], [-5.561, -1.573, 13.252], [-2.316, -2.385, 13.253], [-7.841, -3.956, 13.285], [-4.624, -4.764, 13.295], [-6.909, -7.152, 13.294], [-10.593, -1.33, 10.112], [-3.684, 5.85, 10.112], [-9.672, -4.52, 10.112], [-5.987, 3.457, 10.112], [-2.763, 2.659, 10.112], [-8.751, -7.711, 10.112], [-8.29, 1.064, 10.112], [-5.066, 0.266, 10.112], [-1.842, -0.532, 10.112], [-11.514, 1.861, 10.112], [-7.369, -2.127, 10.112], [-4.145, -2.925, 10.112], [-4.606, 9.041, 10.112], [-6.448, -5.318, 10.112], [-6.908, 6.648, 10.112], [-9.211, 4.254, 10.112], [-3.224, 7.711, 8.562], [-5.527, 5.318, 8.562], [-2.303, 4.52, 8.562], [-7.829, 2.925, 8.562], [-4.606, 2.127, 8.562], [-1.382, 1.33, 8.562], [-10.132, 0.532, 8.562], [-6.908, -0.266, 8.562], [-3.684, -1.064, 8.562], [-4.145, 10.902, 8.562], [-9.211, -2.659, 8.562], [-5.987, -3.457, 8.562], [-6.448, 8.509, 8.562], [-8.29, -5.85, 8.562], [-8.751, 6.116, 8.562], [-11.053, 3.723, 8.562], [-10.593, -1.33, 7.0], [-3.684, 5.85, 7.0], [-9.672, -4.52, 7.0], [-5.987, 3.457, 7.0], [-2.763, 2.659, 7.0], [-8.751, -7.711, 7.0], [-8.29, 1.064, 7.0], [-5.066, 0.266, 7.0], [-1.842, -0.532, 7.0], [-11.514, 1.861, 7.0], [-7.369, -2.127, 7.0], [-4.145, -2.925, 7.0], [-4.606, 9.041, 7.0], [-6.448, -5.318, 7.0], [-6.908, 6.648, 7.0], [-9.211, 4.254, 7.0]]}, "structure_after_dft": {"cell_A": [[-3.684, 12.763, 0.0], [-9.211, -9.572, 0.0], [0.0, 0.0, 29.224]], "symbols": ["Pt", "Se", "Se", "Pt", "Se", "Se", "Pt", "Se", "Se", "Pt", "Se", "Se", "Pt", "Se", "Se", "Pt", "Se", "Se", "Pt", "Se", "Se", "Pt", "Se", "Se", "Pt", "Se", "Se", "Pt", "Se", "Se", "Pt", "Se", "Se", "Pt", "Se", "Se", "Pt", "Se", "Se", "S", "S", "S", "S", "S", "S", "S", "S", "S", "S", "S", "S", "S", "S", "S", "S", "Ta", "Ta", "Ta", "Ta", "Ta", "Ta", "Ta", "Ta", "Ta", "Ta", "Ta", "Ta", "Ta", "Ta", "Ta", "Ta", "S", "S", "S", "S", "S", "S", "S", "S", "S", "S", "S", "S", "S", "S", "S", "S", "S", "S", "S", "S", "S", "S", "S", "S", "S", "S", "S", "S", "S", "S", "S", "S", "Ta", "Ta", "Ta", "Ta", "Ta", "Ta", "Ta", "Ta", "Ta", "Ta", "Ta", "Ta", "Ta", "Ta", "Ta", "Ta", "S", "S", "S", "S", "S", "S", "S", "S", "S", "S", "S", "S", "S", "S", "S", "S"], "positions_A": [[-12.425, -6.625, 20.873], [-12.427, -4.498, 22.198], [-10.59, -5.549, 19.55], [-14.263, -3.439, 20.858], [-14.259, -1.318, 22.193], [-12.416, -2.369, 19.547], [-16.094, -0.252, 20.857], [-16.096, 1.87, 22.194], [-14.241, 0.818, 19.547], [-10.58, -3.433, 20.877], [-10.577, -1.312, 22.213], [-8.741, -2.374, 19.545], [-12.413, -0.248, 20.878], [-12.413, 1.883, 22.199], [-10.575, 0.809, 19.547], [-14.255, 2.945, 20.873], [-14.258, 5.08, 22.194], [-12.419, 4.017, 19.544], [-8.738, -0.254, 20.878], [-8.742, 1.88, 22.194], [-6.9, 0.796, 19.553], [-10.577, 2.943, 20.859], [-10.574, 5.079, 22.173], [-8.742, 3.997, 19.524], [-12.42, 6.143, 20.856], [-12.415, 8.266, 22.192], [-10.581, 7.207, 19.521], [-5.051, -0.255, 20.875], [-5.06, 1.878, 22.194], [-3.208, 0.815, 19.566], [-6.9, 2.937, 20.858], [-6.902, 5.069, 22.173], [-5.06, 4.0, 19.541], [-8.735, 6.133, 20.835], [-8.729, 8.253, 22.173], [-6.882, 7.196, 19.523], [-10.577, 9.323, 20.858], [-10.578, 11.443, 22.2], [-8.725, 10.382, 19.545], [-2.777, 9.559, 16.315], [-5.047, 7.19, 16.324], [-1.847, 6.391, 16.315], [-7.357, 4.776, 16.326], [-4.124, 3.984, 16.23], [-0.926, 3.159, 16.286], [-9.655, 2.397, 16.32], [-6.44, 1.623, 16.287], [-3.213, 0.808, 16.254], [-0.032, 0.0, 16.288], [-8.746, -0.782, 16.254], [-5.538, -1.581, 16.282], [-2.326, -2.378, 16.232], [-7.82, -3.974, 16.32], [-4.623, -4.755, 16.326], [-6.916, -7.187, 16.273], [-3.222, 7.709, 14.747], [-5.565, 5.372, 14.748], [-2.234, 4.55, 14.728], [-7.833, 2.935, 14.747], [-4.621, 2.084, 14.704], [-1.38, 1.327, 14.707], [-10.186, 0.579, 14.743], [-6.863, -0.229, 14.72], [-3.733, -1.018, 14.706], [-4.089, 10.908, 14.729], [-9.228, -2.709, 14.743], [-5.993, -3.449, 14.748], [-6.462, 8.443, 14.749], [-8.327, -5.799, 14.752], [-8.688, 6.138, 14.772], [-11.069, 3.66, 14.752], [-2.766, 9.552, 13.172], [-5.051, 7.189, 13.178], [-1.849, 6.404, 13.17], [-7.375, 4.786, 13.191], [-4.14, 4.008, 13.21], [-0.91, 3.184, 13.163], [-9.657, 2.404, 13.182], [-6.471, 1.625, 13.154], [-3.21, 0.809, 13.134], [-0.001, 0.004, 13.162], [-8.76, -0.791, 13.224], [-5.546, -1.61, 13.159], [-2.308, -2.401, 13.213], [-7.815, -3.979, 13.181], [-4.623, -4.775, 13.192], [-6.902, -7.177, 13.25], [-10.593, -1.33, 10.194], [-3.684, 5.85, 10.194], [-9.672, -4.52, 10.194], [-5.987, 3.457, 10.194], [-2.763, 2.659, 10.194], [-8.751, -7.711, 10.194], [-8.29, 1.064, 10.194], [-5.066, 0.266, 10.194], [-1.842, -0.532, 10.194], [-11.514, 1.861, 10.194], [-7.369, -2.127, 10.194], [-4.145, -2.925, 10.194], [-4.606, 9.041, 10.194], [-6.448, -5.318, 10.194], [-6.908, 6.648, 10.194], [-9.211, 4.254, 10.194], [-3.224, 7.711, 8.644], [-5.527, 5.318, 8.644], [-2.303, 4.52, 8.644], [-7.829, 2.925, 8.644], [-4.606, 2.127, 8.644], [-1.382, 1.33, 8.644], [-10.132, 0.532, 8.644], [-6.908, -0.266, 8.644], [-3.684, -1.064, 8.644], [-4.145, 10.902, 8.644], [-9.211, -2.659, 8.644], [-5.987, -3.457, 8.644], [-6.448, 8.509, 8.644], [-8.29, -5.85, 8.644], [-8.751, 6.116, 8.644], [-11.053, 3.723, 8.644], [-10.593, -1.33, 7.085], [-3.684, 5.85, 7.085], [-9.672, -4.52, 7.085], [-5.987, 3.457, 7.085], [-2.763, 2.659, 7.085], [-8.751, -7.711, 7.085], [-8.29, 1.064, 7.085], [-5.066, 0.266, 7.085], [-1.842, -0.532, 7.085], [-11.514, 1.861, 7.085], [-7.369, -2.127, 7.085], [-4.145, -2.925, 7.085], [-4.606, 9.041, 7.085], [-6.448, -5.318, 7.085], [-6.908, 6.648, 7.085], [-9.211, 4.254, 7.085]]}}], "notes_on_the_results": {"notes": ["the contact's top layer has distorted, by up to 0.07 Å, as in a charge density wave that fits this cell or by the sheet's pull, while the slab's bottom was held flat, so the barriers and the step in the vacuum level include any change that this makes in the contact"]}, "run_times": ["starting structure from the learned potential PET-MAD (135 atoms): 63 s on 16 vCPUs (AMD EPYC).", "r²SCAN+rVV10 relaxation in our DFT code (135 atoms): 1,945 s on 60 vCPUs (AMD EPYC).", "r²SCAN+rVV10 single point in our DFT code (135 atoms): 217 s on 60 vCPUs (AMD EPYC).", "r²SCAN+rVV10 single points on the whole and its two parts in our DFT code (135 atoms): 220 s on 60 vCPUs (AMD EPYC)."]}